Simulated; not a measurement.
{"formula": "RuH", "space_group": "Fm-3m", "property": "relaxed structure and formation energy", "method": {"name": "r²SCAN", "program": "dft", "known_error": "On compounds other than oxides and halides in our tests, it missed measured formation enthalpies by 0.06 eV per atom and volumes by 1.6% on average. Its competing phases and elements may have used any of our builds. Put on one zero, their energies agreed within 0.13 meV per atom in nine of ten, but about one magnetic run in fifty ended in another state."}, "notes": ["A learned potential took the relaxation's first steps, and DFT finished it. No distortion of lower symmetry was looked for, except any that an order of spins or orbitals brings, so the crystal may be unstable against one.", "The hull is built from a list of measured and predicted phases of these elements, in the same method. Most of those were relaxed by a learned potential and then loosely by DFT, which in a few left the potential's cell as it was.", "In our tests the cohesive energies of 22 transition metals missed by 0.4 eV per atom on average, and a compound carries its elements' errors in proportion.", "The states at the Fermi level are averaged over about 0.1 eV.", "The formation energy leaves out zero-point energy, which matters with so much hydrogen.", "The formation energy is relative to hcp Ru and H₂ molecules.", "Our list of phases has no other structure of this formula, so none was compared."], "structure": {"cell": {"a": 3.969}, "sites": [["Ru", "4a", 0, 0, 0], ["H", "4b", 0.5, 0.5, 0.5]], "relaxed_in": "r²SCAN", "before_relaxation": {"source": "a calculated one from the Open Quantum Materials Database", "space_group": "Fm-3m", "cell": {"a": 3.997}, "sites": [["Ru", "4a", 0, 0, 0], ["H", "4b", 0.5, 0.5, 0.5]]}}, "values": {"formation_energy_eV_per_atom": 0.145, "energy_above_hull_meV_per_atom": 145, "cohesive_energy_eV_per_atom": 4.17, "band_gap_eV": 0.0, "states_at_fermi_level_per_eV_per_atom": 0.54, "unenhanced_sommerfeld_coefficient_mJ_per_K2_per_mol_of_atoms": 1.28, "density_g_per_cm3": 10.84, "volume_Å3_per_atom": 7.82, "magnetic_order": "none", "dimensions_of_bonding": 3, "is_polar": false, "nearest_neighbours_Å": {"Ru–H": 1.98}, "neighbours": {"Ru": "6 H at 1.98 Å and 12 Ru at 2.81 Å [RuH₆ octahedron]", "H": "6 Ru at 1.98 Å"}, "lowest_mixture_of_other_formulas": [{"formula": "H2", "share_of_atoms": 0.5}, {"formula": "Ru", "share_of_atoms": 0.5}], "energy_above_that_mixture_meV_per_atom": 145}, "notes_on_the_results": {"notes": ["Through its 6 H, Ru shares edges with 12 Ru, and corners with 6 Ru (Ru–H–Ru 180°).", "The relaxed crystal is itself among the listed phases, one built by analogy with a form of FeH.", "No lower state came from starting with parallel or opposed spins."]}, "run_times": {"relaxation_and_ground_state": ["r²SCAN single point, 8 runs: from 3 s (2 atoms, 8×8×8 k-mesh, spin-polarised) to 8 s (4 atoms, 1,728 k-points, spin-polarised, light settings) on 4 vCPUs (AMD EPYC), summing to 44 s.", "r²SCAN relaxation, 2 runs (2 atoms, 5 steps): 7 s (18×18×18 k-mesh) and 9 s (24×24×24 k-mesh) on 4 vCPUs (AMD EPYC).", "r²SCAN single point with band energies (2 atoms, 14×14×14 k-mesh, bands at 376 k-points): 6 s on 4 vCPUs (AMD EPYC).", "Together these used 4.4 vCPU-minutes."]}}